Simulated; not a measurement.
{"material": "MgEr on c-BN(001)", "family": "contacts to nitride semiconductors", "design": {"semiconductor": "c-BN", "face": "(001)", "contact": "MgEr"}, "name": "MgEr on c-BN(001)", "semiconductor": "c-BN", "semiconductor_face": "(001)", "contact": "MgEr", "contact_structure": "relaxed from COD 1524576", "contact_space_group": "Pm-3m", "spin": "none, so any magnetic order is left out", "terminating_element": null, "segregated_element": null, "method": "Periodic cells of alternating semiconductor and contact, each with two interfaces and its own orientation of the contact, which takes the strain. The learned potential PET-MAD chose each cell's endings and arrangement. Our DFT code then relaxed all but the semiconductor's middle in r²SCAN (PAW, 480 eV). That build's own runs of the bulk crystals set its energies and levels against tables of the crystals' lattices, energies of formation and HSE06 band edges. A barrier joins r²SCAN's Fermi level to the bulk's HSE06 band edges through the electrostatic potential in that middle, with spin–orbit coupling in the valence edge. It and the interface energy are means of the cell's two interfaces. The interface energy is against the bulk semiconductor and the strained contact, whose strain energy is the learned potential's, at the chemical potentials given, which are in the middle of any range that is left free, and against the pure element for any added atoms. That with no reservoir has each cell at the potentials that favour it least, of those that the two crystals allow. A relaxation has settled once its forces are under 0.12 eV/Å and the next step promises under 0.03 eV, or once they are under 0.35 eV/Å and two steps have gained under 0.03 eV.", "check_against_measurements": {"summary": "This method failed its comparison with measurements on such contacts. Against published electron barriers of 13 contacts on GaN and AlN, it was 1.16 eV off (root mean square), though studies of n-type and p-type layers differ by more than that among themselves. Within one study, the difference between two contacts was 1.00 eV off, which is worse than the 0.42 eV of predicting none. AlGaN₂, BN, most compounds and interface energies are unchecked. That comparison came before the search was made to favour stoichiometric faces, and a rerun of most of its cases was still worse than predicting none. The calculated gaps of GaN and AlN are 3.15 and 5.61 eV, against a measured 3.43 (Liu et al., MRS Proceedings) and 6.02 (Physical Review B 82, 075208, 2010). So these values are this method's, and aren't known to be a real contact's.", "properties": {}}, "notes": ["with one cell, the barrier is that of the arrangement found, and another search could give a different one", "the 4f electrons of Er are held in the core, as for a trivalent atom", "every interface is clean and at 0 K; the search lets the outer 3 to 4 Å of each crystal mix, which for a reactive metal can take up most or all of the contact, as that may be only 11 Å thick", "the search is short and can miss the lowest arrangement, and the barriers have no image lowering or band bending", "the k-mesh is shifted to leave out the zone's centre, so states at a band's very edge aren't sampled; a negative barrier means that the Fermi level lies in the band, and its size is rough", "VASP supplied the band edges' small steps from the k-mesh to the true extrema, and the spin–orbit shift", "the learned potential was given Y in place of Er", "in choosing the cells, any more or less N than a stoichiometric face has was priced at whichever end of the semiconductor's range of chemical potentials favours it least"], "caution": "Some of these results are doubtful; see the notes after them.", "electron_barrier_eV": 3.59, "hole_barrier_eV": 2.19, "hse06_band_gap_eV": 5.78, "interface_energy_J_per_m2": null, "interface_energy_with_no_reservoir_J_per_m2": null, "values_are": "means over the cells", "cells_without_a_result": 0, "barrier_standard_error_eV": 0.47, "barrier_standard_error_is": "from the difference between a cell's two interfaces", "chemical_potentials_against_the_elements_eV": {"B": -1.32, "N": -1.32, "Mg": -0.08, "Er": -0.08}, "cells": [{"contact_face": "(100)", "contact_strains_percent": [-4.0, -4.0], "area_angstrom2": 26.1, "formula": "B34Er8Mg6N37", "electron_barrier_eV": 3.59, "hole_barrier_eV": 2.19, "interface_energy_J_per_m2": null, "rough_electron_barriers_at_the_semiconductors_upper_and_lower_faces_from_the_field_in_its_middle_eV": [3.12, 4.06], "k_mesh": [6, 6, 1], "largest_force_eV_per_angstrom": 0.239, "relaxation_settled": true, "thickest_mixed_layer_angstrom": 0.2, "contact_atoms": 14, "contact_atoms_over_3.6_angstrom_from_the_semiconductors": 8, "structure_from_the_learned_potential": {"lattice_angstrom": [[5.11, 0.0, 0.0], [0.0, 5.11, 0.0], [-1.516, -2.546, 31.003]], "species": ["Mg", "Mg", "N", "N", "Er", "Er", "B", "B", "N", "N", "N", "N", "B", "B", "B", "B", "N", "N", "N", "N", "B", "B", "B", "B", "N", "N", "N", "N", "B", "B", "B", "B", "N", "N", "N", "N", "B", "B", "B", "B", "N", "N", "N", "N", "B", "B", "B", "B", "N", "N", "N", "N", "B", "B", "B", "B", "N", "N", "N", "N", "B", "B", "B", "B", "N", "N", "N", "N", "B", "B", "B", "B", "N", "N", "N", "Er", "Er", "Mg", "Mg", "Er", "Er", "Mg", "Mg", "Er", "Er"], "cartesian_positions_angstrom": [[2.787, 2.55, -10.601], [0.232, 5.105, -10.601], [2.891, 2.555, -8.49], [0.336, -0.0, -8.49], [2.728, -0.003, -8.286], [0.173, 2.552, -8.286], [2.662, 2.556, -7.07], [0.106, 0.001, -7.07], [2.546, 1.314, -6.319], [2.545, 3.797, -6.318], [5.1, 3.869, -6.319], [5.099, 1.242, -6.319], [1.282, 3.829, -5.415], [1.282, 1.281, -5.416], [3.837, 1.275, -5.414], [3.837, 3.836, -5.415], [1.285, 0.0, -4.511], [3.841, 2.556, -4.51], [1.268, 2.555, -4.509], [3.821, -0.0, -4.508], [2.556, 2.555, -3.612], [2.554, 0.0, -3.607], [5.111, 2.555, -3.607], [5.11, 0.0, -3.612], [2.555, 3.832, -2.71], [2.555, 1.278, -2.71], [5.11, 3.832, -2.71], [5.11, 1.278, -2.71], [3.832, 1.278, -1.807], [3.832, 3.832, -1.807], [1.278, 1.278, -1.807], [1.278, 3.832, -1.807], [3.832, 2.555, -0.903], [3.832, 5.11, -0.903], [1.278, 2.555, -0.903], [1.278, 5.11, -0.903], [0.0, 0.0, 0.0], [0.0, 2.555, 0.0], [2.555, 0.0, 0.0], [2.555, 2.555, 0.0], [0.0, 1.278, 0.903], [0.0, 3.832, 0.903], [2.555, 1.278, 0.903], [2.555, 3.832, 0.903], [1.278, 3.832, 1.807], [1.278, 1.278, 1.807], [3.832, 3.832, 1.807], [3.832, 1.278, 1.807], [1.278, 5.11, 2.71], [1.278, 2.555, 2.71], [3.832, 5.11, 2.71], [3.832, 2.555, 2.71], [2.556, 2.552, 3.601], [2.555, 0.004, 3.6], [-0.0, 2.549, 3.602], [0.001, 0.005, 3.602], [2.556, 1.277, 4.508], [5.111, 3.832, 4.511], [2.555, 3.833, 4.511], [5.111, 1.277, 4.518], [1.268, 3.829, 5.388], [3.844, 3.834, 5.388], [3.827, 1.272, 5.408], [1.286, 1.282, 5.408], [3.824, 2.541, 6.32], [1.289, 0.013, 6.319], [1.279, 2.545, 6.32], [3.834, 0.01, 6.322], [2.555, 4.866, 7.075], [2.557, 2.797, 7.078], [0.049, 5.106, 7.317], [5.067, 2.559, 7.316], [2.555, 3.832, 8.092], [5.109, 3.831, 8.132], [0.003, 1.277, 8.164], [3.87, 5.065, 9.531], [1.241, 2.598, 9.537], [3.843, 2.567, 11.987], [1.269, 5.1, 11.989], [3.829, 0.004, 14.14], [1.276, 2.552, 14.139], [1.275, -0.001, 16.197], [3.832, 2.557, 16.197], [3.828, 0.002, 18.284], [1.273, 2.556, 18.284]]}, "structure_relaxed_in_r2scan": {"lattice_angstrom": [[5.11, 0.0, 0.0], [0.0, 5.11, 0.0], [-1.573, -2.556, 30.433]], "species": ["Mg", "Mg", "N", "N", "Er", "Er", "B", "B", "N", "N", "N", "N", "B", "B", "B", "B", "N", "N", "N", "N", "B", "B", "B", "B", "N", "N", "N", "N", "B", "B", "B", "B", "N", "N", "N", "N", "B", "B", "B", "B", "N", "N", "N", "N", "B", "B", "B", "B", "N", "N", "N", "N", "B", "B", "B", "B", "N", "N", "N", "N", "B", "B", "B", "B", "N", "N", "N", "N", "B", "B", "B", "B", "N", "N", "N", "Er", "Er", "Mg", "Mg", "Er", "Er", "Mg", "Mg", "Er", "Er"], "cartesian_positions_angstrom": [[2.84, 2.553, -10.574], [0.285, 5.11, -10.574], [2.963, 2.554, -8.471], [0.408, -0.001, -8.471], [2.694, -0.001, -8.261], [0.139, 2.554, -8.261], [2.681, 2.555, -7.059], [0.126, -0.001, -7.059], [2.547, 1.309, -6.332], [2.545, 3.8, -6.33], [5.101, 3.863, -6.33], [5.1, 1.244, -6.332], [1.283, 3.829, -5.422], [1.283, 1.282, -5.429], [3.838, 1.272, -5.426], [3.838, 3.834, -5.424], [1.286, 0.005, -4.515], [3.842, 2.551, -4.514], [1.264, 2.551, -4.517], [3.818, -0.001, -4.517], [2.554, 2.556, -3.62], [2.553, -0.0, -3.613], [5.109, 2.555, -3.613], [5.109, -0.0, -3.62], [2.555, 3.832, -2.71], [2.555, 1.278, -2.71], [5.11, 3.832, -2.71], [5.11, 1.278, -2.71], [3.832, 1.278, -1.807], [3.832, 3.832, -1.807], [1.278, 1.278, -1.807], [1.278, 3.832, -1.807], [3.832, 2.555, -0.903], [3.832, 5.11, -0.903], [1.278, 2.555, -0.903], [1.278, 5.11, -0.903], [0.0, 0.0, 0.0], [0.0, 2.555, 0.0], [2.555, 0.0, 0.0], [2.555, 2.555, 0.0], [0.0, 1.278, 0.903], [0.0, 3.832, 0.903], [2.555, 1.278, 0.903], [2.555, 3.832, 0.903], [1.278, 3.832, 1.807], [1.278, 1.278, 1.807], [3.832, 3.832, 1.807], [3.832, 1.278, 1.807], [1.278, 5.11, 2.71], [1.278, 2.555, 2.71], [3.832, 5.11, 2.71], [3.832, 2.555, 2.71], [2.555, 2.554, 3.612], [2.555, -0.005, 3.613], [-0.0, 2.55, 3.613], [0.0, -0.004, 3.614], [2.556, 1.275, 4.515], [5.111, 3.828, 4.522], [2.555, 3.829, 4.528], [5.111, 1.273, 4.529], [1.264, 3.82, 5.421], [3.847, 3.836, 5.419], [3.824, 1.272, 5.439], [1.289, 1.279, 5.438], [3.817, 2.551, 6.341], [1.299, -0.001, 6.339], [1.278, 2.542, 6.344], [3.836, 0.004, 6.341], [2.557, 4.9, 7.14], [2.557, 2.761, 7.14], [0.063, 5.099, 7.328], [5.052, 2.558, 7.329], [2.558, 3.83, 8.176], [5.112, 3.829, 8.167], [0.004, 1.273, 8.184], [3.878, 5.038, 9.491], [1.238, 2.622, 9.491], [3.823, 2.538, 11.868], [1.294, 5.122, 11.868], [3.839, -0.005, 13.859], [1.279, 2.556, 13.859], [1.282, -0.002, 15.788], [3.835, 2.553, 15.788], [3.836, -0.002, 17.729], [1.28, 2.553, 17.729]]}}], "notes_on_the_results": {"why_null": "Values of interface_energy_J_per_m2 and interface_energy_with_no_reservoir_J_per_m2 that aren't known to be sound are left out.", "notes": ["in cell 1 one or more of the contact's atoms have at least four N neighbours, as in their nitride, which the mixed layer's thickness can miss; the barrier is that of this reacted interface", "in cell 1 the two interfaces together hold much more N than the semiconductor's formula gives, as the search could add and remove atoms; a real contact with less N to draw on could have another barrier", "the search could add or remove atoms at the chemical potentials given, as if from a reservoir", "the bulk lattices, and any relaxation that isn't's, with its printed forces, are from older builds, which hold a lanthanide's 4f shell in the core by other PAW files: pslibrary's, with an added f projector"]}, "run_times": ["structure search with the learned potential PET-MAD, 2 runs (85 to 139 atoms): 608 to 859 s each on 16 vCPUs (AMD EPYC).", "r²SCAN relaxation in our DFT code (85 atoms): 175 s on 16 vCPUs (Intel Xeon).", "r²SCAN single point of a contact's cell in our DFT code (85 atoms): 31 s on 16 vCPUs (AMD EPYC).", "r²SCAN single point of the bulk semiconductor in our DFT code (2 atoms): 2 s on 16 vCPUs (AMD EPYC).", "r²SCAN single points of the bulk references in our DFT code, 4 runs (2 to 12 atoms): 3 to 7 s each on 8 vCPUs (AMD EPYC, Intel Xeon).", "r²SCAN single points of the bulk references in our DFT code, 2 runs (2 atoms): 5 to 7 s each on 16 vCPUs (AMD EPYC, Intel Xeon)."]}